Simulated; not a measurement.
{"formula": "Co2(SeO3)Cl2", "space_group": "P2_1/m", "property": "band gap", "method": {"name": "HSE06, without phonons or spin–orbit coupling", "program": "dft", "known_error": "In our tests on 44 magnetic insulators of 3d metals, HSE06 missed the measured gap, mostly an edge of absorption, by 0.7 eV on average, and was usually too wide."}, "notes": ["Whether the gap is direct is judged in the zone of the magnetic cell, which is twice as large as the crystal's primitive cell and folds its bands.", "Excitations within a partly filled d shell can absorb light far below this gap.", "The remaining notes are on the crystal's structure and ground state.", "r²SCAN+U+rVV10 can choose the wrong magnetic order, or give one to a crystal that really has none."], "values": {"band_gap_eV": 4.11, "gap_type": "direct", "least_direct_gap_eV": 4.11, "sizes_of_the_largest_moments_within_atomic_spheres_μB": {"Co": 2.61}}, "structure": {"cell": {"a": 4.98, "b": 6.501, "c": 8.134, "beta": 105.59}, "sites": [["Co", "2a", 0, 0, 0], ["Co", "2e", 0.251, 0.25, 0.768], ["Se", "2e", 0.5877, 0.25, 0.2307], ["Cl", "2e", 0.1684, 0.25, 0.4822], ["Cl", "2e", 0.759, 0.25, 0.7849], ["O", "2e", 0.2645, 0.25, 0.0715], ["O", "4f", 0.2599, 0.5476, 0.8436]], "relaxed_in": "r²SCAN+U+rVV10 (U = 2.3 eV on Co)", "starting_structure": "a calculated one from the Open Quantum Materials Database"}, "ground_state": {"method": "r²SCAN+U+rVV10", "program": "dft", "energy_above_hull_meV_per_atom": 31, "band_gap_eV": 2.98, "magnetic_order": "antiferromagnetic"}, "run_times": {"this_property": ["HSE06 single point with band energies (32 atoms, 18 k-points, bands at 7 k-points, spin-polarised): 76 s on 32 vCPUs (AMD EPYC)."]}}